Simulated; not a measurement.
{"formula": "AgPd4O8", "space_group": "R-3m", "property": "plasma frequency and Fermi velocity", "method": {"name": "r²SCAN", "program": "The DFT code and BoltzTraP2 26.3.1", "known_error": "In our tests on 28 metals, its plasma frequencies missed the measured ones by 13% in the median and were mostly too high, most of all in the magnets Fe and FeSn, at 1.7 and 2.6 times the measured."}, "notes": ["BoltzTraP2 interpolated the bands from 344 irreducible k-points. The sums over the Fermi surface are at 300 K, without spin–orbit coupling. The plasma frequency is Drude's, unscreened. All electrons are taken to have one mean free path λ, which isn't calculated. Correlations that make electrons heavier are left out.", "These are the figures of the magnetic order that is given, and can change much with that order.", "The remaining notes are on the crystal's structure and ground state.", "Without a U, r²SCAN can turn an insulating oxide or halide with moments into a metal.", "r²SCAN can give a metal moments that are too large, or that the real one lacks, and can choose the wrong order."], "caution": "The crystal's structure or ground state is in some doubt; see the notes after the results.", "structure": {"cell": {"a": 6.13, "c": 16.773}, "sites": [["Ag", "3a", 0, 0, 0], ["Pd", "3b", 0, 0, 0.5], ["Pd", "9d", 0.5, 0, 0.5], ["O", "6c", 0, 0, 0.2253], ["O", "18h", 0.1582, 0.8418, 0.1054]], "relaxed_in": "r²SCAN", "starting_structure": "a calculated one from the Alexandria database"}, "values": {"plasma_frequency_eV": 1.73, "rms_fermi_velocity_1e5_m_per_s": 3.02, "resistivity_times_mean_free_path_1e-16_ohm_m2": 54.8, "lowest_plasma_frequency_eV": 1.3, "highest_plasma_frequency_eV": 1.91, "resistivity_times_mean_free_path_along_best_axis_1e-16_ohm_m2": 47.0, "resistivity_times_mean_free_path_along_worst_axis_1e-16_ohm_m2": 82.1, "spin_polarisation_of_current_percent": 99}, "ground_state": {"method": "r²SCAN", "program": "dft", "energy_above_hull_meV_per_atom": 87, "magnetic_order": "ferromagnetic"}, "notes_on_the_results": {"notes": ["The plasma frequency is 1.91 eV in the ab plane and 1.30 along c, with a root mean square of 1.73.", "The resistivity times λ is 47.0 × 10⁻¹⁶ Ω m² in the ab plane and 82.1 along c, with a harmonic mean of 54.8.", "The mean plasma frequency is 1.72 eV for the majority spin and 0.09 eV for the minority spin, which add in squares. In these sums the two spins have 0.17 and 0.01 states per eV and atom, with root-mean-square velocities of 3.06 and 0.96 × 10⁵ m/s. With one relaxation time, the current's spin polarisation is 99%, in favour of the majority spin.", "The remaining notes are on the crystal's structure and ground state.", "The Pd ions lie on a symmetry axis and, by a rough count from the net moment, may have their d level partly filled. Uniform strains that split it led to no clearly lower state, but no run started from a Jahn–Teller distortion that alternates from ion to ion. So r²SCAN could have missed a gap that needs such a distortion, or an order of the orbitals or charges.", "The ground state's Fermi level lies about 0.7 eV above a gap of about 0.5 eV, with 1 electron between them for every 13 atoms."]}, "run_times": {"this_property": ["r²SCAN single point with band energies, 5 runs (13 atoms, 8×8×8 k-mesh, spin-polarised): from 10 s (bands at 49 k-points) to 37 s (bands at 320 k-points) on 16 vCPUs, summing to 2.2 min.", "BoltzTraP2, band interpolation and Boltzmann transport, 3 runs (13 atoms): from 3 s (7 bands, 49 irreducible k-points) to 5 s (8 bands, 344 irreducible k-points) on 4 vCPUs (AMD EPYC), summing to 12 s.", "Together these used 36 vCPU-minutes."]}}